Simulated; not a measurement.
{"formula": "Cu2CrCl6", "space_group": "P-1", "property": "one free layer's structure and bands, and the energy to peel it off the crystal", "method": {"name": "r²SCAN+U+rVV10 (U = 1 eV on Cr)", "program": "dft", "known_error": "Layers with moments or a Hubbard U are all but untested against measurement, and in our tests of r²SCAN+rVV10 on others its exfoliation energies lay within the wide scatter of measurements for three crystals and 35% under the one measurement for a fourth, and of gapless layers only graphene has been compared, whose work function it put 0.3 eV too low."}, "notes": ["The layer's gap and levels depend on the Hubbard U, and on the program: in our tests on three such layers, two programs' gaps differed by 0.03 to 0.5 eV.", "The layer's values leave out spin–orbit coupling.", "The free layer keeps the order of spins that it has within the crystal, and no other was tried.", "The shortest contact between the crystal's layers is Cl–Cl.", "The layer was relaxed with about 14 Å of vacuum between its images, keeping its symmetry, and wasn't tested for distortions or unstable vibrations. Its cell is converged to about 0.3% by its stress, with any steps made between relaxations in fixed cells.", "The space group and the ground state are the bulk crystal's, as are the sizes of the errors in the later notes, though their warnings about the method hold for the layer too.", "The remaining notes are on the crystal's structure and ground state.", "r²SCAN binds monovalent Cu in halides too weakly against divalent Cu and the metal, by 0.3 to 0.5 eV for each Cu atom in our tests against measurement. So it makes the real CuCl, CuBr and CuI unstable, and halides with less Cu too stable.", "r²SCAN+U+rVV10 can choose the wrong magnetic order, or give one to a crystal that really has none."], "caution": "Some of these results are doubtful; see the notes after them.", "structure": {"free_layer": {"layer_group_in_its_standard_setting": "c2/m11", "cell": {"a": 6.007, "b": 6.008, "gamma": 116.76}, "columns": ["element", "x", "y", "height_Å", "moment_within_its_sphere_μB"], "atoms": [["Cu", 0.3289, 0.6721, -0.004, 0.34], ["Cu", 0.6711, 0.3279, 0.004, 0.34], ["Cr", 0.0, 0.0, 0.0, -2.75], ["Cl", 0.0288, 0.7026, -1.41, 0.05], ["Cl", 0.7026, 0.0287, -1.41, 0.05], ["Cl", 0.3256, 0.3256, -1.223, 0.08], ["Cl", 0.6744, 0.6744, 1.223, 0.08], ["Cl", 0.2974, 0.9713, 1.41, 0.05], ["Cl", 0.9712, 0.2974, 1.41, 0.05]], "relaxed_in": "r²SCAN+U+rVV10 (U = 1 eV on Cr)"}, "bulk_crystal": {"cell": {"a": 6.012, "b": 6.015, "c": 6.637, "alpha": 116.57, "beta": 90.56, "gamma": 116.88}, "sites": [["Cu", "2i", 0.329, 0.6728, 0.0009], ["Cr", "1a", 0, 0, 0], ["Cl", "2i", 0.1014, 0.8571, 0.2463], ["Cl", "2i", 0.2288, 0.8207, 0.7566], ["Cl", "2i", 0.388, 0.4607, 0.2142]], "relaxed_in": "r²SCAN+U+rVV10 (U = 1 eV on Cr)", "starting_structure": "a calculated one, made by putting other elements into a structure from the Materials Project or the Crystallography Open Database and relaxing it with the learned potential PET-OMat"}}, "values": {"exfoliation_energy_meV_per_Å2": 13.8, "exfoliation_energy_meV_per_atom": 49, "exfoliation_energy_from_a_better_stacking_meV_per_Å2": 14.0, "layer_band_gap_eV": 0.0, "layer_gap_of_one_spin_eV": 2.91, "layer_work_function_eV": 6.0, "layer_magnetic_order": "ferrimagnetic", "layer_net_moment_μB_per_formula_unit": 2.0, "layer_thickness_between_outermost_nuclei_Å": 2.82, "layer_strain_when_freed_percent": {"least": -0.2, "greatest": 0.1}, "layer_spacing_in_the_crystal_Å": 5.72, "shortest_contact_between_layers_Å": 3.54}, "ground_state": {"method": "r²SCAN+U+rVV10", "program": "dft", "energy_above_hull_meV_per_atom": 20, "magnetic_order": "ferrimagnetic", "kind_of_order_is_decided_in_this_method": false}, "notes_on_the_results": {"notes": ["By an estimate from runs of rigid layers, the crystal would gain 0.2 meV/Å² by sliding its layers to another stacking.", "The layer's bands touch or nearly do, so in this method any gap is under 0.05 eV.", "Those are one spin's bands, and the other spin has a gap.", "Its electrons with a Hubbard U keep the orbitals that they fill in the crystal.", "The remaining notes are on the crystal's structure and ground state.", "The crystal's relaxation moved far from the starting structure.", "The crystal's relaxation began in space group R-3 with 9 atoms in the primitive cell, and didn't keep that symmetry.", "The magnetic order is undecided, since the lowest states are too close to rank with confidence.", "The crystal comes out as a metal with its U, which suits insulators: a U favours moments, and an order of charges or orbitals that would open a gap can be missed."]}, "run_times": {"this_property": ["r²SCAN+U+rVV10 single point, 10 runs (9 atoms, spin-polarised): from 33 s (81 k-points, cell with vacuum) to 1.7 min (972 k-points) on 16 vCPUs, summing to 10 min.", "r²SCAN+U+rVV10 relaxation in a fixed cell, 5 runs (9 atoms, 81 k-points, spin-polarised, cell with vacuum): from 40 s (3 steps) to 96 s (4 steps) on 16 vCPUs (Intel Xeon), summing to 4.7 min.", "r²SCAN+U+rVV10 single point with band energies, 2 runs (9 atoms, 81 k-points, spin-polarised, cell with vacuum): 84 s (bands at 95 k-points) and 2.1 min (bands at 238 k-points) on 16 vCPUs (Intel Xeon).", "Together these used 5.0 vCPU-hours."]}}